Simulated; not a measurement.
{"formula": "CaMg14Sb", "space_group": "Amm2", "property": "Bader charges", "method": {"name": "r²SCAN, with Bader's analysis of the density", "program": "our DFT code", "known_error": "In our tests on over 100 crystals, our DFT code's and VASP's mean charges of an element differed by 0.01 e in the median, and by about 0.3 e at most, in perchlorates, where our DFT code's match a calculation with all the electrons."}, "notes": ["Sites are numbered by element in the order of the structure's list, and are given only where an element's atoms differ by 0.05 e or more.", "A Bader charge is not an oxidation state: in a salt it's usually smaller, and in an alloy it also counts how the atoms share the space.", "Our own script averages the atoms' charges, and gives any maximum of the density on a bond between two like atoms of a non-metal or metalloid to those atoms.", "Electrons between the atoms, as in an electride, count as an atom's unless the density has a maximum there.", "The values leave out spin–orbit coupling."], "caution": "The crystal's structure or ground state is in some doubt; see the notes after the results.", "values": {"mean_charges_e": {"Ca": 1.18, "Mg": 0.15, "Sb": -2.46}, "charges_of_unlike_sites_e": {"Mg1": -0.36, "Mg2": 0.41, "Mg3": 0.62, "Mg4": -0.18, "Mg5": 0.24, "Mg6": 0.05, "Mg7": 0.15}, "mean_basin_volumes_Å3": {"Ca": 15.5, "Mg": 21.6, "Sb": 50.2}, "electrons_outside_the_atoms_per_formula_unit": 0.84}, "structure": {"cell": {"a": 10.486, "b": 6.32, "c": 11.353}, "sites": [["Ca", "2a", 0, 0, 0], ["Mg", "2b", 0.5, 0, 0.0015], ["Mg", "2b", 0.5, 0, 0.4988], ["Mg", "4c", 0.2448, 0, 0.3377], ["Mg", "4c", 0.2591, 0, 0.8355], ["Mg", "4d", 0, 0.2452, 0.75], ["Mg", "4e", 0.5, 0.2466, 0.252], ["Mg", "8f", 0.2602, 0.2505, 0.09], ["Sb", "2a", 0, 0, 0.5092]], "relaxed_in": "r²SCAN", "starting_structure": "a calculated one from the Alexandria database"}, "ground_state": {"method": "r²SCAN", "program": "our DFT code", "energy_above_hull_meV_per_atom": 109, "magnetic_order": "none"}, "notes_on_the_results": {"notes": ["The density has maxima away from the nuclei, whose 0.84 electrons per formula unit belong to no atom.", "The basins leave out 2% of the cell, where the density is under 0.001 electrons per bohr³ or belongs to no atom.", "The remaining notes are on the crystal's structure and ground state.", "Learned potentials relaxed some other structures of this formula and put them higher, and DFT didn't calculate them, so one may still be lower."]}, "run_times": {"this_property": ["Our DFT code, r²SCAN single point with Bader charges (16 atoms, 648 k-points): 54 s on 16 vCPUs (Intel Xeon)."]}}